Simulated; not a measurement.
{"formula": "YNiGaAl3", "space_group": "Cmcm", "property": "Bader charges", "method": {"name": "r²SCAN, with Bader's analysis of the density", "program": "our DFT code", "known_error": "In our tests on over 100 crystals, our DFT code's and VASP's mean charges of an element differed by 0.01 e in the median, and by about 0.3 e at most, in perchlorates, where our DFT code's match a calculation with all the electrons."}, "notes": ["Sites are numbered by element in the order of the structure's list, and are given only where an element's atoms differ by 0.05 e or more.", "A Bader charge is not an oxidation state: in a salt it's usually smaller, and in an alloy it also counts how the atoms share the space.", "Our own script averages the atoms' charges, and gives any maximum of the density on a bond between two like atoms of a non-metal or metalloid to those atoms.", "Electrons between the atoms, as in an electride, count as an atom's unless the density has a maximum there."], "values": {"mean_charges_e": {"Y": 1.53, "Ni": -3.04, "Ga": -0.71, "Al": 0.74}, "charges_of_unlike_sites_e": {"Al1": -0.11, "Al2": 1.17}, "mean_basin_volumes_Å3": {"Y": 15.7, "Ni": 24.8, "Ga": 20.8, "Al": 13.5}}, "structure": {"cell": {"a": 4.041, "b": 15.302, "c": 6.587}, "sites": [["Y", "4c", 0, 0.3829, 0.25], ["Ni", "4c", 0, 0.7251, 0.25], ["Ga", "4c", 0, 0.5739, 0.25], ["Al", "4a", 0, 0, 0], ["Al", "8f", 0, 0.1898, 0.0528]], "relaxed_in": "r²SCAN", "starting_structure": "a calculated one from the Open Quantum Materials Database"}, "ground_state": {"method": "r²SCAN", "program": "our DFT code", "energy_above_hull_meV_per_atom": 42, "magnetic_order": "none"}, "run_times": {"this_property": ["Our DFT code, r²SCAN single point with Bader charges (12 atoms, 480 k-points): 13 s on 16 vCPUs (AMD EPYC)."]}}